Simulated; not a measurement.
{"formula": "La4N2Se3", "space_group": "C2/c", "property": "point defect", "of": {"defect": "interstitial N"}, "method": {"name": "HSE06 supercell at one k-point, with the atoms held where r²SCAN+rVV10 left them after a search in PBEsol, and corrected for its size", "program": "VASP 6.6.1, with our DFT code for the band gap and the permittivities, and pydefect 0.10.1 for the correction"}, "notes": ["Charges from +3 to −3 were calculated, in a supercell of 54 atoms whose images lie 10.3 Å apart. There, at one mean-value k-point, away from Γ, VASP relaxed 24 defect structures with PBEsol, and then, with r²SCAN+rVV10, the best at each charge that the defect held. A relaxation stops, often at its first step in the second functional, once it is predicted to gain under 4 meV more in the first or 8 meV in the second, and that gain is counted. One that runs out of steps may have up to 50 meV left. The size correction (after Kumagai and Oba) uses a static permittivity of 15 to 23 by axis.", "Only its likeliest places were calculated, so a lower one may have been missed. Only the nearest neighbours are listed, so longer bonds may be left out.", "The remaining notes are on the crystal's structure and ground state.", "The gap in r²SCAN+rVV10 is typically 20 to 30% too narrow, by our tests."], "caution": "Some of these results are doubtful; see the notes after them.", "structure": {"cell": {"a": 13.347, "b": 10.342, "c": 6.57, "beta": 89.96}, "sites": [["La", "8f", 0.1255, 0.1816, 0.0295], ["La", "8f", 0.1647, 0.422, 0.5741], ["N", "8f", 0.2058, 0.3745, 0.9164], ["Se", "4e", 0, 0.4031, 0.25], ["Se", "8f", 0.1162, 0.1308, 0.5356]], "relaxed_in": "r²SCAN+rVV10", "starting_structure": "a calculated one from the Materials Project"}, "values": {"host_band_gap_eV": 2.39, "stable_charges": [3, 1, -1, -3], "further_charges_may_be_stable": true, "transition_levels": [{"charges": "+3/+1", "above_valence_band_eV": 0.94, "below_conduction_band_eV": 1.45}, {"charges": "+1/-1", "above_valence_band_eV": 1.45, "below_conduction_band_eV": 0.94}, {"charges": "-1/-3", "above_valence_band_eV": 2.21, "below_conduction_band_eV": 0.18}]}, "ground_state": {"method": "r²SCAN+rVV10", "program": "our DFT code", "energy_above_hull_meV_per_atom": 0, "magnetic_order": "none"}, "notes_on_the_results": {"notes": ["VASP then ran HSE06 on seven of the defect's structures and on the perfect cell, with the atoms held. Those are the states that were stable in r²SCAN or might become so, and the hybrid hasn't tested any other charge. The valence-band top is the perfect cell's highest level, moved by r²SCAN's step from its k-point to the true top, and the gap of 2.4 eV is HSE06's by our DFT code.", "As the Fermi level rises through the gap, the defect's charge goes from +3 to +1, then −1, then −3. (+3/+1) lies 0.94 eV above the valence-band top and 1.45 eV below the conduction-band bottom. It takes more than one electron at once (negative U), and there the charge +2 lies 0.19 eV higher. (+1/−1) lies 1.45 eV above the valence-band top and 0.94 eV below the conduction-band bottom. It takes more than one electron at once, but there the charge 0 lies 0.00 eV higher, so near that a negative U isn't shown. (−1/−3) lies 2.21 eV above the valence-band top and 0.18 eV below the conduction-band bottom. It takes more than one electron at once (negative U), and there the charge −2 lies 0.58 eV higher.", "Counting from the valence-band top, the study from r²SCAN+rVV10's energies, in the same gap, has (+3/+1) at 0.82 eV; (+1/0) at 1.32 eV; (0/−1) at 1.39 eV; (−1/−3) at 2.03 eV.", "At a charge of −3, it has 4 La at 2.40 Å. At a charge of −1, it has 1 N at 1.44 Å. At a charge of +1, it has 2 N at 1.51 Å. At a charge of +3, it has 2 N at 1.32 Å, and one La atom has moved 0.9 Å away from it.", "At a charge of 0, HSE06 leaves a force of 1.3 eV/Å, net of any in the perfect cell, on an atom of a localised state that misses being stable by 0.00 eV, so that state might gain up to some tenths of an eV by relaxing.", "Much of the conduction-band bottom lies on La, whose 4f levels r²SCAN+rVV10 misplaces, so the defect's levels are less sure than usual. That near the conduction-band bottom, and at so high a charge, (−1/−3) may not lie in the gap at all, given the error of the correction for the cell's size. The search stops at a charge of +3, though the defect has more electrons to lose. So a level may be missing where the Fermi level is low.", "In r²SCAN another spin lay about as low at a charge of +1. The hybrid wasn't run with that spin, so such a charge may be more stable than it seems here.", "Another form of this crystal is 2 meV per atom lower, so this one may be unstable to a distortion that this supercell can't hold."], "on_the_method": {"known_error": "This sort of defect wasn't checked systematically, but donors' levels deeper than 0.1 eV were 0.3 eV from measured ones on average, and anion vacancies' 0.5 eV."}}, "run_times": {"this_property": ["Our DFT code, r²SCAN single point (18 atoms, 24 k-points): 17 s on 4 vCPUs (AMD EPYC).", "Our DFT code, r²SCAN single point (18 atoms, 90 k-points): 15 s on 16 vCPUs (AMD EPYC).", "Our DFT code, r²SCAN single point with band energies, 3 runs (18 atoms, 24 k-points): from 12 s (bands at 63 k-points) to 19 s (bands at 66 k-points) on 16 vCPUs, summing to 46 s.", "Our DFT code, r²SCAN single point with band energies (18 atoms, 24 k-points, bands at 15 k-points): 21 s on 4 vCPUs (AMD EPYC).", "Our DFT code, HSE06 single point with band energies (18 atoms, 36 k-points, bands at 5 k-points): 4.5 min on 32 vCPUs (AMD EPYC).", "Our DFT code, r²SCAN single point with band energies (18 atoms, 50 k-points, bands at 4 k-points): 31 s on 4 vCPUs (AMD EPYC).", "Our DFT code, r²SCAN DFPT Γ-point phonons, permittivity and Born charges with their ground state (18 atoms, 32 k-points, further k-points of its own for the field's response): 83 s on 16 vCPUs (AMD EPYC).", "pydefect, finite-size charge corrections, 35 runs: 2 to 4 s each on 4 vCPUs (AMD EPYC), summing to 80 s.", "Its runs, timed or not, include those on the perfect crystal, and the semilocal search for the defect's structures."]}}